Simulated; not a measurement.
{"formula": "RuRh6Ga", "space_group": "P4/mmm", "property": "relaxed structure and formation energy", "method": {"name": "r²SCAN", "program": "dft", "known_error": "On alloys and other crystals with few anions or none in our tests, it missed measured formation enthalpies by 0.05 eV per atom and volumes by 1.5% on average. Its competing phases and elements may have used any of our builds. Put on one zero, their energies agreed within 0.13 meV per atom in nine of ten, but about one magnetic run in fifty ended in another state."}, "notes": ["A learned potential took the relaxation's first steps, and DFT finished it. No distortion of lower symmetry was looked for, except any that an order of spins or orbitals brings, so the crystal may be unstable against one.", "The hull is built from a list of measured and predicted phases of these elements, in the same method. Most of those were relaxed by a learned potential and then loosely by DFT, which in a few left the potential's cell as it was.", "In our tests the cohesive energies of 22 transition metals missed by 0.4 eV per atom on average, and a compound carries its elements' errors in proportion.", "The states at the Fermi level are averaged over about 0.1 eV.", "A label such as Rh1 counts that element's sites, in the structure's order.", "The formation energy is relative to hcp Ru, fcc Rh and α-Ga.", "Our list of phases has no other structure of this formula, so none was compared."], "values": {"formation_energy_eV_per_atom": -0.175, "energy_above_hull_meV_per_atom": 9, "cohesive_energy_eV_per_atom": 5.4, "band_gap_eV": 0.0, "states_at_fermi_level_per_eV_per_atom": 0.72, "unenhanced_sommerfeld_coefficient_mJ_per_K2_per_mol_of_atoms": 1.69, "density_g_per_cm3": 11.93, "volume_Å3_per_atom": 13.71, "magnetic_order": "none", "dimensions_of_bonding": 3, "is_polar": false, "nearest_neighbours_Å": {"Rh–Rh": 2.66, "Ru–Rh": 2.66, "Rh–Ga": 2.68}, "neighbours": {"Ru": "12 Rh (8 at 2.66 and 4 at 2.68 Å) [cuboctahedron]", "Rh1": "8 Rh at 2.66 Å and 4 Ru at 2.68 Å [cuboctahedron]", "Rh2": "4 Ga at 2.68 Å and 8 Rh at 2.71 Å [cuboctahedron]", "Rh3": "2 Ru at 2.66 Å, 8 Rh (2 at 2.66, 4 at 2.68 and 2 at 2.71 Å) and 2 Ga at 2.71 Å [cuboctahedron]", "Ga": "12 Rh (4 at 2.68 and 8 at 2.71 Å) [cuboctahedron]"}, "shortest_distances_of_other_pairs_Å": {"Ru–Ru": 3.8, "Ga–Ga": 3.8, "Ru–Ga": 3.81}, "lowest_mixture_of_other_formulas": [{"formula": "RuRh8", "space_group": "I4/mmm", "share_of_atoms": 0.482, "formation_energy_eV_per_atom": -0.002, "structure_is_from": "Alexandria"}, {"formula": "Rh2Ga", "space_group": "Pnma", "share_of_atoms": 0.375, "formation_energy_eV_per_atom": -0.487, "structure_is_from": "Alexandria"}, {"formula": "RuRh", "space_group": "P-3m1", "share_of_atoms": 0.143, "formation_energy_eV_per_atom": -0.008, "structure_is_from": "Alexandria"}], "energy_above_that_mixture_meV_per_atom": 9}, "structure": {"cell": {"a": 3.795, "c": 7.615}, "sites": [["Ru", "1a", 0, 0, 0], ["Rh", "1c", 0.5, 0.5, 0], ["Rh", "1d", 0.5, 0.5, 0.5], ["Rh", "4i", 0, 0.5, 0.2451], ["Ga", "1b", 0, 0, 0.5]], "relaxed_in": "r²SCAN", "before_relaxation": {"source": "a calculated one from the Alexandria database", "space_group": "P4/mmm", "cell": {"a": 3.839, "c": 7.684}, "sites": [["Ru", "1a", 0, 0, 0], ["Rh", "1c", 0.5, 0.5, 0], ["Rh", "1d", 0.5, 0.5, 0.5], ["Rh", "4i", 0, 0.5, 0.2451], ["Ga", "1b", 0, 0, 0.5]]}}, "notes_on_the_results": {"notes": ["No lower state came from starting with parallel or opposed spins. The first, coarse run had moments, which died in the relaxation."]}, "run_times": {"relaxation_and_ground_state": ["The learned potential PET-MAD, first guess at the structure, which DFT may not use (8 atoms): 19 s on 4 vCPUs (AMD EPYC).", "r²SCAN single point, 12 runs: from 6 s (8 atoms, 300 k-points, light settings) to 30 s (16 atoms, 196 k-points, spin-polarised, light settings) on 4 vCPUs (AMD EPYC), summing to 2.8 min.", "r²SCAN single point (16 atoms, 192 k-points, spin-polarised, light settings): 14 s on 16 vCPUs (AMD EPYC).", "r²SCAN relaxation, 3 runs (8 atoms, 4 steps): from 8 s (810 k-points) to 11 s (384 k-points, spin-polarised) on 16 vCPUs (AMD EPYC), summing to 28 s.", "r²SCAN single point with band energies (8 atoms, 432 k-points, bands at 175 k-points): 21 s on 4 vCPUs (AMD EPYC).", "Together these used 25 vCPU-minutes."]}}